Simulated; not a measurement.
{"material": "amorphous Zn₄₆Si₃₀Ga₂₄ oxide", "nominal_atomic_percent": {"Ga": 9.92, "O": 58.68, "Si": 12.4, "Zn": 19.01}, "how_its_cells_were_made": "The learned potential PET-MAD-S 1.6 cooled 6 melts of about 100 atoms (starting temperature 3300 to 4100 K) at 72 to 90 K/ps, with its pressure corrected to DFT's, to 45% of their starting temperature, and then to 300 K in a few ps. VASP, in r²SCAN+rVV10 without spin, then relaxed each glass's atoms and volume at 0 K. Springs kept the hot anions from pairing. So fast a quench leaves more disorder than a real glass has, and the composition may really crystallise or unmix.", "cell": "Number 1 of 6. One cell's values scatter about the glass's.", "atoms_in_the_cell": {"Ga": 10, "O": 58, "Si": 12, "Zn": 19}, "structure": {"method": "A learned potential's quench, last relaxed in r²SCAN+rVV10 by our DFT code.", "cubic_cell_side_angstrom": 10.667, "positions_angstrom": {"Ga": [[5.42, 8.16, 10.56], [0.54, 8.93, 1.77], [4.88, 10.51, 8.49], [0.25, 6.25, 8.9], [6.91, 6.95, 5.37], [7.53, 4.97, 3.44], [5.38, 5.06, 6.86], [0.04, 4.29, 6.72], [3.17, 7.85, 2.11], [1.21, 5.38, 1.07]], "O": [[0.32, 9.09, 6.08], [9.42, 3.2, 7.41], [9.94, 5.97, 7.21], [5.37, 1.49, 9.03], [5.23, 3.93, 10.22], [7.46, 4.36, 1.75], [1.03, 1.85, 9.55], [1.73, 3.97, 2.17], [1.6, 10.49, 7.87], [3.09, 1.75, 1.34], [2.0, 9.05, 2.94], [5.11, 6.9, 5.9], [4.22, 3.92, 5.81], [7.13, 5.74, 6.76], [4.26, 5.55, 8.3], [5.91, 5.02, 4.27], [3.24, 0.06, 9.57], [0.89, 10.04, 0.38], [8.01, 0.5, 2.62], [9.57, 8.13, 1.12], [9.56, 2.34, 0.61], [4.17, 3.36, 3.13], [7.16, 7.51, 0.25], [7.27, 10.41, 7.45], [8.37, 9.59, 9.85], [7.95, 4.43, 9.72], [10.19, 5.49, 2.06], [2.47, 6.83, 5.63], [0.16, 4.87, 10.18], [10.08, 9.59, 3.21], [5.9, 1.19, 1.25], [10.58, 6.91, 4.34], [2.75, 4.84, 10.43], [6.22, 2.49, 4.64], [1.7, 7.18, 1.18], [9.26, 7.15, 9.34], [9.76, 0.0, 7.84], [4.03, 6.98, 3.43], [6.28, 3.39, 7.27], [4.88, 6.39, 0.12], [4.57, 0.37, 3.78], [10.15, 1.58, 3.66], [1.62, 7.48, 8.79], [0.66, 1.11, 5.92], [4.52, 0.35, 6.62], [7.63, 6.85, 3.69], [8.63, 0.04, 5.15], [0.65, 3.62, 5.1], [4.32, 8.96, 1.15], [2.91, 2.32, 8.02], [8.08, 8.26, 6.13], [5.3, 8.83, 8.9], [1.42, 4.86, 7.78], [8.75, 4.29, 4.62], [2.07, 1.9, 3.76], [6.2, 9.62, 5.16], [3.68, 8.99, 5.19], [8.08, 1.4, 9.38]], "Si": [[5.08, 3.65, 4.44], [7.58, 9.79, 5.97], [0.71, 2.05, 4.61], [4.68, 10.25, 5.17], [0.35, 10.49, 6.84], [2.23, 1.06, 8.74], [8.62, 8.1, 10.48], [4.23, 5.18, 9.91], [9.23, 0.22, 3.62], [3.85, 7.36, 4.98], [8.37, 0.0, 8.64], [2.75, 2.79, 2.57]], "Zn": [[4.64, 2.11, 0.09], [6.69, 5.4, 0.38], [9.54, 2.84, 9.29], [4.61, 2.31, 7.08], [1.32, 8.3, 4.59], [7.83, 3.45, 6.08], [4.15, 0.09, 1.86], [9.87, 7.48, 6.04], [10.52, 4.96, 3.88], [9.32, 7.28, 2.88], [1.88, 9.13, 9.64], [6.72, 2.96, 9.08], [0.36, 1.16, 0.58], [1.81, 3.67, 9.22], [2.63, 6.41, 7.48], [8.25, 5.68, 8.29], [7.82, 1.35, 0.83], [9.23, 4.28, 0.88], [6.29, 1.29, 3.18]]}}, "density": {"method": "The volume that VASP's r²SCAN+rVV10 gave after the learned potential's quench.", "known_error": "It was 4% from the measured density (root mean square) in 45 oxide glasses and dense films.", "g_per_cm3": 4.38}, "thermal_conductivity": {"method": "Calculated by the harmonic theory of Allen and Feldman, in r²SCAN+rVV10 without spin, by our plane-wave PAW DFT code. That relaxed the cell's atoms again at its volume, to 0.003 eV/Å, and found its force constants by perturbation theory, at 500 eV and Γ. They were interpolated to 4×4×4 wavevectors, with the long-ranged forces of the Born charges. A mode's diffusivity sums its couplings to the others by the heat flux, and we gave that sum's delta function a Gaussian's standard deviation of 1.2 meV, which is four spacings of the lower half of the modes. The modes have Bose–Einstein statistics, and the structure is frozen at every temperature. Anharmonicity, the long free paths of sound waves, any electrons' heat and a film's interfaces are left out.", "known_error": "It usually reads low, and it failed its check on films. For about 55 bulk oxide glasses at room temperature, it gave a median 0.8 of the measured value, and 0.65 to 1.1 for eight in ten. About a quarter of those were measured as diffusivities, which we multiplied by our own heat capacities. For 19 oxide and nitride films the median was 0.8 too, but that range was 0.5 to 1.6, and it predicted the changes between one laboratory's films no better than assuming none. In–Zn and In–Ga–Zn oxides read 0.45 to 0.75, and no oxide of Hf or Zr could be checked. Other temperatures are nearly unchecked, and the cold values can be much lower still, as Si₃N₄'s was at 100 K.", "at_300_k_w_per_m_k": 0.773, "along_x_y_and_z_at_300_k_w_per_m_k": [0.744, 0.769, 0.806], "by_temperature_w_per_m_k": {"100 K": 0.442, "150 K": 0.58, "200 K": 0.67, "250 K": 0.73, "300 K": 0.773, "400 K": 0.827, "500 K": 0.858, "600 K": 0.878}}, "dielectric_response": {"method": "Perturbation theory in r²SCAN+rVV10 by our DFT code, on a shifted 2×2×2 mesh, with the ions' part from the harmonic modes at Γ. One soft mode can dominate that part in a cell.", "known_error": "These weren't themselves checked against measurements. In 356 oxide cells both constants were a median 2% above those of a method in VASP, whose static constant erred by about 25% against measured oxides. That one was 1.6 to 1.8 times too high for five of nine films with much La or Zr, and only 0.4 to 0.6 of the four highest measured constants, those of Nb₂O₅, SrTa₂O₆, LaLuO₃ and a bismuth borate.", "electronic_dielectric_constant": 3.2, "static_dielectric_constant": 10.2, "mean_born_charges_e": {"Ga": 2.83, "O": -1.86, "Si": 3.34, "Zn": 2.09}}, "run_times": ["r²SCAN+rVV10 relaxation, perturbation theory with a field and Allen–Feldman sums in our DFT code (99 atoms): 514 s on 16 vCPUs (AMD EPYC)."]}